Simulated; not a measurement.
{"formula": "Pd2CuAg", "space_group": "R3m", "property": "plasma frequency and Fermi velocity", "method": {"name": "r²SCAN", "program": "The DFT code and BoltzTraP2 26.3.1", "known_error": "In our tests on 28 metals, its plasma frequencies missed the measured ones by 13% in the median and were mostly too high, most of all in the magnets Fe and FeSn, at 1.7 and 2.6 times the measured."}, "notes": ["BoltzTraP2 interpolated the bands from 1064 irreducible k-points. The sums over the Fermi surface are at 300 K, without spin–orbit coupling. The plasma frequency is Drude's, unscreened. All electrons are taken to have one mean free path λ, which isn't calculated. Correlations that make electrons heavier are left out."], "structure": {"cell": {"a": 2.77, "c": 26.536}, "sites": [["Pd", "3a", 0, 0, 0], ["Pd", "3a", 0, 0, 0.1782], ["Cu", "3a", 0, 0, 0.5892], ["Ag", "3a", 0, 0, 0.4223]], "relaxed_in": "r²SCAN", "starting_structure": "a calculated one from the Alexandria database"}, "values": {"plasma_frequency_eV": 6.26, "rms_fermi_velocity_1e5_m_per_s": 6.69, "resistivity_times_mean_free_path_1e-16_ohm_m2": 9.25, "lowest_plasma_frequency_eV": 5.47, "highest_plasma_frequency_eV": 6.62, "resistivity_times_mean_free_path_along_best_axis_1e-16_ohm_m2": 7.8, "resistivity_times_mean_free_path_along_worst_axis_1e-16_ohm_m2": 14.7}, "ground_state": {"method": "r²SCAN", "program": "dft", "energy_above_hull_meV_per_atom": 33, "magnetic_order": "none"}, "notes_on_the_results": {"notes": ["The plasma frequency is 6.62 eV in the ab plane and 5.47 along c, with a root mean square of 6.26. On their own k-mesh, these sums have 0.49 states per eV and atom at the Fermi level.", "The resistivity times λ is 7.80 × 10⁻¹⁶ Ω m² in the ab plane and 14.7 along c, with a harmonic mean of 9.25."]}, "run_times": {"this_property": ["r²SCAN single point with band energies, 4 runs (4 atoms, 784 k-points): from 14 s (bands at 140 k-points) to 43 s (bands at 320 k-points) on 4 vCPUs (Intel Xeon), summing to 2.1 min.", "r²SCAN single point with band energies (4 atoms, 784 k-points, bands at 1,064 k-points): 17 s on 16 vCPUs (Intel Xeon).", "BoltzTraP2, band interpolation and Boltzmann transport, 3 runs (4 atoms, 7 bands): from 14 s (140 irreducible k-points) to 21 s (1,064 irreducible k-points) on 4 vCPUs (AMD EPYC), summing to 55 s.", "Together these used 17 vCPU-minutes."]}}